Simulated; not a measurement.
{"formula": "FrAu2As", "space_group": "Cmcm", "property": "refractive index and optical absorption", "method": {"name": "r²SCAN+rVV10 by independent particles, moved to HSE06's gap, without excitons, local fields, phonons or spin–orbit coupling", "program": "dft", "known_error": "In our tests on 54 crystals with direct gaps over 1.2 eV, it missed the refractive index measured below the gap by 3% on average, while Abbe numbers were about a quarter too high, and absorption near the edge was often only half the measured."}, "notes": ["If p, d or f levels of Au form a band edge, spin–orbit coupling mixes them, which can shrink the spread between polarisations.", "The onsets share the error of HSE06's gap. In our tests on 150 semiconductors to which it gave 1 to 4 eV, HSE06 missed the measured gap by 0.3 eV on average, and was up to about 1 eV too narrow in ionic ones.", "Coordinates of k are in the reciprocal axes of the conventional cell.", "The remaining notes are on the crystal's structure and ground state.", "Nearly all the compounds of Fr from which the hull is built are copies of like elements' compounds, so a missing competing phase is likelier than usual."], "caution": "Some of these results are doubtful; see the notes after them.", "values": {"refractive_index_at_long_wavelengths": 2.78, "electronic_permittivity": 7.86, "refractive_index_at_589_nm": 3.2, "refractive_index_at_589_nm_by_polarisation": {"along a": 4.0, "along b": 2.7, "along c": 2.9}, "birefringence_at_long_wavelengths": 0.765, "birefringence_at_589_nm": 1.301, "abbe_number": null, "onset_of_direct_absorption_at_1_per_μm_eV": 1.59, "onset_above_band_gap_eV": 0.13, "onset_of_direct_absorption_at_10_per_μm_eV": 2.03, "direct_absorption_at_589_nm_per_μm": 12, "efficiency_of_an_ideal_solar_cell_0.5_μm_thick_by_direct_absorption_percent": 27.2}, "structure": {"cell": {"a": 4.738, "b": 14.802, "c": 7.498}, "sites": [["Fr", "4c", 0, 0.3618, 0.25], ["Au", "4a", 0, 0, 0], ["Au", "4c", 0, 0.6479, 0.25], ["As", "4c", 0, 0.1071, 0.25]], "relaxed_in": "r²SCAN+rVV10", "starting_structure": "a guess, made by putting other elements into another crystal's structure, with its cell estimated from like compounds, by learned potentials and a fit to DFT's volumes"}, "ground_state": {"method": "r²SCAN+rVV10", "program": "dft", "energy_above_hull_meV_per_atom": 19, "magnetic_order": "none"}, "notes_on_the_results": {"notes": ["Every transition is moved up by 0.47 eV, which makes the least direct gap 1.58 eV, as in HSE06. The band gap in HSE06 is 1.46 eV, and without phonons nothing is absorbed between the two.", "The transition across r²SCAN+rVV10's least direct gap, at a point near k = (0, 0.12, 0), is allowed: its Kane energy 2|p|²/m is 3.27 eV, as a mean over polarisations (9.8 along a, 0.00 along b and 0.00 along c).", "Some polarisation reaches 1 per μm at 1.58 eV, and at 1.76 eV all of them do, a spread of 0.18 eV. By axis, it is first reached at 1.58 eV along a, 1.75 eV along b and 1.76 eV along c.", "Up to 9 eV, the mean ε₂, smoothed by 0.1 eV, has peaks of 7.5 at 2.8 eV and 10 at 4.3 eV.", "Light of 589 nm lies above the direct gap, so the index there is the real part of a complex one, which we haven't tested and which can change fast with the wavelength. The mean index rises by 0.0205 from 656 to 486 nm, for an Abbe number of 107.1, which doesn't count, since the crystal absorbs at or near those wavelengths.", "The mean indices, the absorption, its onsets and the efficiency are from n and k averaged over the three principal polarisations, whose permittivities are the eigenvalues of the complex tensor. The electronic permittivity is the mean of those eigenvalues in the static limit, and so needn't be the mean index squared. At 589 nm the three polarisations have indices of 2.70, 2.90 and 4.00, and coefficients 4πk/λ of 5.1, 3.1 and 27 per μm. Where the polarisations differ much, a real film or powder can be far from their mean, depending on its grains' size and orientation.", "Sunlight (AM1.5G) offers 30.5 mA/cm² above the band gap of 1.46 eV, of which a film 500 nm thick on a mirror, with no reflection at its front, absorbs 25.5 by direct transitions. With only the radiative loss of a perfect absorber with that gap, a film's efficiency would be 27.2%.", "The remaining notes are on the crystal's structure and ground state.", "At its size, the gap in r²SCAN+rVV10 is typically 20 to 40% too narrow, by our tests, and can be under half the real one."]}, "run_times": {"this_property": ["HSE06 single point with band energies (8 atoms, 72 k-points, bands at 6 k-points): 21 s on 32 vCPUs (AMD EPYC).", "r²SCAN+rVV10 single point with independent-particle optics, 2 runs (8 atoms, 72 k-points): 48 s (1 k-point for the optics, 14 empty bands) and 7.9 min (46 empty bands, k·p interpolation between the k-points) on 4 vCPUs (Intel Xeon).", "Together these used 46 vCPU-minutes."]}}